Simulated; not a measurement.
{"formula": "La3ZrZn4", "space_group": "P4/mmm", "property": "altermagnetism and spin splitting", "method": {"name": "r²SCAN", "program": "dft", "known_error": "Its classing of a given order agreed with a second analysis for all 137 antiferromagnets in our tests, so it is as sure as the calculated order and structure."}, "notes": ["In the calculated order, spins are opposed in all of the Zr–Zr pairs at 3.60 Å and in none at 5.09 Å. The real crystal's pattern can be another."], "caution": "The crystal's structure or ground state is in some doubt; see the notes after the results.", "structure": {"cell": {"a": 3.602, "c": 14.854}, "sites": [["La", "1a", 0, 0, 0], ["La", "2g", 0, 0, 0.2669], ["Zr", "1b", 0, 0, 0.5], ["Zn", "2h", 0.5, 0.5, 0.1325], ["Zn", "2h", 0.5, 0.5, 0.4055]], "relaxed_in": "r²SCAN", "starting_structure": "a calculated one from the Alexandria database"}, "values": {"is_altermagnet": false, "largest_spin_moment_within_a_sphere_μB": 0.23}, "ground_state": {"method": "r²SCAN", "program": "dft", "energy_above_hull_meV_per_atom": 48, "magnetic_order": "antiferromagnetic"}, "notes_on_the_results": {"notes": ["It isn't an altermagnet, since a translation takes one spin's atoms to the other's, which makes the two spins' bands the same at every k-point. None of the orders that were searched is one.", "The remaining notes are on the crystal's structure and ground state.", "DFT often gives a metal weak moments that the real one lacks, so this one's may not be real."]}}